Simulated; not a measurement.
{"formula": "InRuF6", "space_group": "R-3", "property": "effective masses", "method": {"name": "r²SCAN without spin–orbit coupling or phonons, as the bare bands' conductivity masses, averaged over each edge's carriers at 300 K", "program": "The DFT code and BoltzTraP2 26.3.1", "known_error": "We have no test on magnets or on bands as narrow as its electrons' and holes', whose masses depend strongly on the functional, and whose real carriers often hop as small polarons."}, "notes": ["A carrier's mass is the harmonic mean over directions.", "The distance to the next band is the least at one k-point, among the states within 0.1 eV of the edge.", "A density-of-states mass is that of one band with both spins which would hold as many carriers.", "Spin–orbit coupling on its heavy atoms can change the masses markedly.", "The moments are held in their order, which a real crystal may have lost at 300 K. Another order, even of nearly the same energy, can halve or double a heavy mass.", "Values are capped at 50 mₑ. A heavier mass is only rough, and the interpolation's noise can make it far too light.", "Coordinates of k are in the reciprocal axes of the conventional cell.", "The remaining notes are on the crystal's structure and ground state.", "r²SCAN can choose the wrong magnetic order, or give one to a crystal that really has none."], "caution": "Some of these results are doubtful; see the notes after them.", "structure": {"cell": {"a": 5.125, "c": 14.162}, "sites": [["In", "3a", 0, 0, 0], ["Ru", "3b", 0, 0, 0.5], ["F", "18f", 0.0106, 0.3561, 0.2488]], "relaxed_in": "r²SCAN", "starting_structure": "a calculated one from the Alexandria database"}, "values": {"electron_mass_mₑ": "over 50", "electron_masses_by_direction_mₑ": {"in the ab plane": "over 50", "along c": 33}, "electron_density_of_states_mass_mₑ": 24, "effective_density_of_conduction_states_at_300_K_per_cm3": 3e+21, "conduction_bottom_at": "zone-boundary point k = (0.5, 0, 0.5)", "distance_to_the_next_conduction_band_of_its_spin_eV": 1.05, "distance_to_the_conduction_bottom_of_the_other_spin_eV": 0.85, "hole_mass_mₑ": 15, "hole_masses_by_direction_mₑ": {"in the ab plane": 12, "along c": 30}, "hole_density_of_states_mass_mₑ": 20, "effective_density_of_valence_states_at_300_K_per_cm3": 2.2e+21, "valence_top_at": "Γ", "distance_to_the_next_valence_band_of_its_spin_eV": 0.0, "distance_to_the_valence_top_of_the_other_spin_eV": 0.43}, "ground_state": {"method": "r²SCAN", "program": "dft", "energy_above_hull_meV_per_atom": 28, "magnetic_order": "ferromagnetic", "kind_of_order_is_decided_in_this_method": false}, "notes_on_the_results": {"notes": ["Electrons, whose edge lies at the zone-boundary point k = (0.5, 0, 0.5): 89 mₑ in the ab plane and 33.4 along c, with a harmonic mean of 57. Their density-of-states mass, that of one band with both spins which would hold as many carriers as all their valleys do, is 24.4 mₑ. At the edge's own wavevector, the next band of its spin lies 1.77 eV higher. Among the states within 0.1 eV of the edge, that vertical distance falls to about 1.05 eV. The other spin's edge lies about 0.85 eV higher.", "Two bands of one spin meet at the valence top.", "The gap of these bands, 0.85 eV, is well under HSE06's, 2.76, so their edges may be other states than the real ones, or have other shapes.", "The remaining notes are on the crystal's structure and ground state.", "The magnetic order is undecided, since the lowest states are too close to rank with confidence.", "Without a U, the gap in r²SCAN of a compound with moments on an open d shell can be several times too narrow.", "The ground state leaves out spin–orbit coupling, which is strong on Ru, and can change or remove the moments, and with them the order and any gap."]}, "run_times": {"this_property": ["r²SCAN single point with band energies, 4 runs (8 atoms, 8×8×8 k-mesh, spin-polarised): from 11 s (bands at 78 k-points) to 33 s (bands at 320 k-points) on 16 vCPUs (AMD EPYC), summing to 76 s.", "BoltzTraP2, band interpolation and Boltzmann transport (8 atoms, 5 bands, 340 irreducible k-points): 8 s on 4 vCPUs (AMD EPYC).", "Together these used 21 vCPU-minutes."]}}